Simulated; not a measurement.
{"formula": "TaMnPd14", "space_group": "P4/mmm", "property": "magnetic ground state among collinear orders", "method": {"name": "r²SCAN", "program": "dft", "known_error": "On metals of V to Ni other than oxides and halides in our tests, it told rightly whether a magnet has a net moment or is an antiferromagnet in 82 of 96, made strong magnets' net moments 14% too large on average, and gave moments to 13 of 22 that have no magnetic order. Its competing phases and elements may have used any of our builds. Put on one zero, their energies agreed within 0.13 meV per atom in nine of ten, but about one magnetic run in fifty ended in another state."}, "notes": ["The moments are spins alone, and a site's is that within a sphere whose radius is about 0.4 of its atom's shortest bond.", "A label such as Pd1 counts that element's sites, in the structure's order.", "The values with spin–orbit coupling rest on a further run, with no atom moved and the spins started along c. All the others leave it out.", "Moments that are too large can reverse the polarisation's sign, as they do in iron.", "In our tests r²SCAN made most magnetic metals' net moments too large, a few by over half. A weak moment can be several times too large, and even a large one may not be real."], "caution": "Some of these results are doubtful; see the notes after them.", "values": {"magnetic_order": "ferromagnetic", "kind_of_order_is_decided_in_this_method": false, "net_moment_μB_per_formula_unit": 5.16, "magnetisation_T": 0.25, "site_moments_μB": {"Ta": -0.07, "Mn": 4.18, "Pd1": -0.04, "Pd2": 0.09, "Pd3": 0.11, "Pd4": 0.1, "Pd5": 0.08}, "spin_polarisation_at_fermi_level_percent": -21, "with_spin_orbit": {"sizes_of_spin_moments_μB": {"Mn": 4.18}, "net_spin_moment_μB_per_formula_unit": 5.15}, "without_it_on_the_same_k_points": {"sizes_of_spin_moments_μB": {"Mn": 4.18}, "net_spin_moment_μB_per_formula_unit": 5.19}, "list_of_orders": [{"order": "parallel spins", "energy_meV_per_magnetic_atom": 0}, {"order": "spins opposed in none of the Mn–Mn pairs at 5.56 Å and all at 7.77 Å", "energy_meV_per_magnetic_atom": 1.1}, {"order": "spins opposed in all of the Mn–Mn pairs at 5.56 Å and none at 7.77 Å", "energy_meV_per_magnetic_atom": 10.8}, {"order": "spins opposed in 1/4 of the Mn–Mn pairs at 5.56 Å and all at 7.77 Å", "energy_meV_per_magnetic_atom": 11.3}]}, "structure": {"cell": {"a": 5.558, "c": 7.771}, "sites": [["Ta", "1a", 0, 0, 0], ["Mn", "1c", 0.5, 0.5, 0], ["Pd", "1b", 0, 0, 0.5], ["Pd", "1d", 0.5, 0.5, 0.5], ["Pd", "2e", 0, 0.5, 0.5], ["Pd", "2f", 0, 0.5, 0], ["Pd", "8r", 0.248, 0.248, 0.2438]], "relaxed_in": "r²SCAN", "starting_structure": "a calculated one from the Alexandria database"}, "ground_state": {"method": "r²SCAN", "program": "dft", "energy_above_hull_meV_per_atom": 27}, "notes_on_the_results": {"notes": ["By their coarse meshes of k-points, the list's energies can be several meV off.", "The polarisation is averaged over about 0.1 eV, and is negative since it favours the minority spin.", "The magnetic order is undecided, since the lowest states are too close to rank with confidence. One of them has opposed spins and no net moment, and the values are for another.", "This is the lowest state found from seven collinear starts. The list's distances and energies, per Mn, are from rougher runs with fewer k-points, on the structure relaxed from parallel spins. With the two compared states relaxed and with the full k-points, the best other state lies 2.0 meV per Mn higher. The list leaves out further states, from +15.9 up."]}}